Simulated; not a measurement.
{"subject": "3C-SiC with Be on 3.12% of the Si sites (1.5×10²¹ cm⁻³)", "series": ["Dopants on 3.12% of the Si sites of 3C-SiC (1.5×10²¹ cm⁻³)", "Be on Si in 3C-SiC"], "host": {"name": "3C-SiC", "space_group": "F-43m", "conventional_vectors_ang": {"a": [4.357, 0.0, 0.0], "b": [0.0, 0.0, 4.357], "c": [0.0, -4.357, 0.0]}, "about": "Its lattice was relaxed beforehand in our DFT code, with r²SCAN.", "conduction_edge_at": "X", "valence_edge_at": "Γ"}, "cell": {"about": "One neutral dopant in a periodic cell with the undoped lattice, so the dopants form an ordered array, all of them substitutional, with no pairs, clusters or compensating defects. It doesn't show whether so much can be dissolved, or how much of it would be active in a real sample. In particular, one neutral dopant can't form a negative DX centre by taking another's electron.", "formula": "Si31C32Be", "nearest_dopants_apart_ang": 8.7, "vectors_ang": [[8.713, 0.0, 0.0], [0.0, 8.713, 0.0], [0.0, 0.0, 8.713]]}, "structure": {"method": "r²SCAN in VASP 6.6.1 (our patched build), on a k-mesh of 3×3×3, through Γ, with our own optimiser. PBEsol first relaxed 6 starts with no symmetry in a cell of 64 atoms: the dopant on its site, with its neighbours moved out or in, with a bond broken in either of two ways, and shaken. r²SCAN then relaxed the lowest few there, each with the symmetry that it nearly had, and the best once more with no symmetry and a bond stretched. A form with less symmetry is taken only if it's lower by about 0.03 eV. In r²SCAN, a dopant whose valence differs from the replaced atom's began with a moment, and unless one is given lost it, or was lower without it. A hybrid's own relaxation, which wasn't run, might trap a carrier that this leaves free.", "site": "Si site, beside 4 C", "point_group": "3m", "keeps_the_site's_symmetry": false, "dopant's_move_ang": 0.21, "bonds_ang": ["C 1.836", "C 1.836", "C 1.836", "C 2.237"], "the_replaced_atom's_bonds_ang": ["C 1.887", "C 1.887", "C 1.887", "C 1.887"], "atoms_near_the_dopant_ang": ["Be 0.000 0.000 0.000", "C 1.217 0.972 0.972", "C -0.972 -1.217 0.972", "C -0.972 0.972 -1.217", "C 1.291 -1.292 -1.292", "Si 0.127 2.041 2.041", "Si -2.041 -0.127 2.041", "Si -2.041 2.041 -0.127", "Si 0.110 2.042 -2.277", "Si 0.110 -2.277 2.042", "Si 2.277 -0.110 2.042", "Si 2.277 2.042 -0.110", "Si -2.042 -0.110 -2.277", "Si -2.042 -2.277 -0.110", "Si 0.097 -2.299 -2.299", "Si 2.298 -0.097 -2.299", "Si 2.298 -2.299 -0.097", "C -3.148 0.970 0.970", "C -0.970 0.970 3.148", "C -0.970 3.148 0.970", "C 1.207 -1.207 3.149", "C 1.207 3.149 -1.207", "C -3.149 -1.207 -1.207", "C 1.206 0.975 -3.388", "C 1.206 -3.388 0.975", "C 3.388 -1.206 0.975", "C 3.388 0.975 -1.206", "C -0.975 -1.206 -3.388", "C -0.975 -3.388 -1.206"], "other_forms": [{"energy_over_it_eV": 0.08, "site": "Si site, beside 4 C", "point_group": "-43m", "keeps_the_site's_symmetry": true, "dopant's_move_ang": 0.0, "bonds_ang": ["C 1.914", "C 1.914", "C 1.914", "C 1.914"]}], "notes": ["Another site or form lies close, and the other methods might prefer it."]}, "lattice_strain": {"method": "r²SCAN in VASP 6.6.1 (our patched build): the doped cell's stress, less the undoped cell's and corrected for the plane waves' cutoff and the forces left on its atoms, over the host's stiffness. This is the strain that would free the cell, to first order, averaged over the dopant's orientations. It includes the free carriers' own effect. The bands below are at the undoped lattice, and the gap's further change is the undoped host's under this strain, in r²SCAN.", "known_error": "Against measured lattices, for 17 dopants in Si, Ge, diamond, GaAs, GaSb and two oxides, the median error in the strain over the dopants' density was 0.25 Å³, or 9%, with every sign right, which passed our check. In those oxides, Nb's in SrTiO₃ was 1% too large, and Sn's in In₂O₃ 37% too small. It has no layered host.", "mean_linear_strain_percent": -0.016, "linear_strain_over_the_dopants'_density_ang3": -0.11, "gap's_further_change_eV": 0.0}, "bands": {"method": "Each method is a self-consistent run in VASP 6.6.1 (our patched build) on the structure above, with a Gaussian smearing of 0.08 eV and no spin–orbit coupling. Our own script unfolds its orbitals by projecting them on the host's Bloch states. A doped cell's band edge is where most of the weight of the host's edge state has gone, so the dopant's own states may lie in the gap beyond it. Where the dopant splits degenerate states, an edge or valley is the mean of those that fold onto one k-point of the cell. Changes are from the same cell with no dopant, and an edge's own shift is against the mean potential at the cores of the host's atoms beyond the dopant's neighbours. A share on an atom is that of the weight within all the atoms' spheres. Carriers count as free where over half of their orbital (or 35%, if that gives a whole number of them) lies on the host's few states nearest the edge, or nearly all on its nearest dozen, and the edge itself holds some. Two filled orbitals that share one such state evenly count as one. The plane waves reach 430 eV, with the PAW files Be_GW, C_GW and Si_GW. The undoped host's Fermi surface for that many carriers comes from fine k-meshes of its primitive cell, in the same method, at 0 K, and gives the rigid bands' values. The unfolded band's shift and slope at 4 pairs of k-points then give the values with the dopant, and those with the same carriers in a uniform background in its place. Those points lie away from the array's Bragg planes, on HSE06's surface for the nearest of 0.5, 1, 2 or 3 carriers in the cell. An ordered array also slows an orbital just by mixing in the host's states that it folds nearby, as a random alloy wouldn't. So the slope is divided by that which the same mixture of up to 14 of the nearest would have in the rigid bands. The Fermi level and the edges keep the array's repulsion between those states, except among nearly level ones, whose mean is taken. The optical mass is ne²/ε₀ωp², with ωp unscreened, so a measured plasma edge lies lower by about √ε∞. It has no enhancement by phonons. None of these functionals has the carriers' dynamical screening, which narrows a real doped crystal's gap, and only the hybrid has part of their exchange. Levels are from the doped cell's valence edge, and their ranges are over the k-points that were run. The dopant's own are the states with over a quarter of their weight on it, within the energies that were looked at. For these levels, an edge that isn't well defined is taken as the undoped cell's, aligned by the potential at the cores, or, in a cell with no free carriers or partly filled band, as its lowest empty level, if that is higher.", "known_error": "The masses missed our check against measured plasma energies: for 10 pairs of host and dopant, HSE06's median error was 32%, and the meta-GGAs' 19 to 34%. In HSE06, Mo in In₂O₃ got no mass, and counts as a miss. P in Ge was within 1%, Sn in In₂O₃ about 10% too light, C in GaAs 45% too heavy, and Nb in SrTiO₃ 65% too light. Two labs' masses for Al in ZnO themselves differ by a factor of 1.8. The rise of the absorption edge, or of the Fermi level over the valence edge, missed our check: for 10 donors in oxides and GaN, HSE06's was always above the measured one, by a median of 0.24 eV, or 82%, and the meta-GGAs' by 0.23 to 0.29 eV. It had the right order in 39 of the 41 pairs of one lab's samples that differ by over 0.05 eV. The gap's narrowing by carriers missed our check: for Si in β-Ga₂O₃ and Zn in GaAs, HSE06 gave only about 12% of that inferred from measurements, and the meta-GGAs about 5%. Which of a dopant's carriers are bound, and its own levels, weren't checked against measurements, and one dopant in a cell can't be a mixture of charge states. Mo on 6.25% of In₂O₃'s In sites has no free electrons here in HSE06, though measured Mo-doped films have 2 to 5×10²⁰ cm⁻³. In our tests on F in ZnO and Al in Si, a cutoff of 620 eV with finer grids moved the meta-GGAs' change of gap, Fermi level and mass by at most 1%. For Al in 54 atoms of Si, a finer k-mesh moved HSE06's by 3%, 1% and under 1%. The array's shape matters. For 147 dopants in two shapes of cell, scaled to one concentration, r²SCAN's change of gap differed by a median of 0.012 eV (28% of it), and for one in ten by over 0.04 eV, or more than its own size. Between two shapes of cell, for 120 donors and acceptors in r²SCAN, the dopant's effect on the Fermi level differed by a median of 0.006 eV (2% of its depth), and for one in ten by over 0.04 eV (9%). Its effect on the mass differed by under 4% of the mass for nine in ten.", "HSE06, a screened hybrid": {"k_mesh": "2×2×2, shifted off Γ", "spin": "It was started with a moment, and the array's moments are all parallel. An edge's level is the two spins' mean.", "outcome": "The dopant mixes so strongly with the host's valence band that its holes are neither clearly free nor clearly bound, so they are given no number, Fermi level or mass.", "moment_bohr_magnetons": {"in_the_dopant's_sphere": 0.07, "in_its_neighbours'": 0.63}, "undoped_gap_eV": 2.223, "conduction_edge": {"shift_eV": 0.138, "weight_kept_percent": 99, "on_the_dopant_percent": 0.7, "split_in_the_minority_spin_between": [{"shift_eV": 0.086, "weight_percent": 33}, {"shift_eV": 0.173, "weight_percent": 66}], "minority_spin_over_majority_eV": 0.012}, "valence_edge": {"note": "It isn't well defined, since the dopant spreads its weight over levels that lie well apart.", "split_in_the_minority_spin_between": [{"shift_eV": -0.469, "weight_percent": 12}, {"shift_eV": -0.167, "weight_percent": 25}, {"shift_eV": 0.358, "weight_percent": 54}, {"shift_eV": 1.546, "weight_percent": 8}]}, "valence_band_at_the_level_that_one_hole_for_each_dopant_would_reach": {"slope_over_the_undoped_band's": 0.98, "at_each_pair_of_k_points": [0.99, 0.97, 0.97], "with_only_the_seven_nearest_put_down_to_the_array": 0.93, "with_the_array's_own_slowing": 0.88, "weight_kept_percent": 81, "on_the_dopant_percent": 4.4, "mostly_in_its_shell": "p", "on_the_replaced_atom_when_undoped_percent": 0.9}, "impurity_bands_in_the_gap": [{"spin": "minority", "range_at_its_few_k_points_eV": [0.09, 0.36], "on_the_dopant_percent": 7, "on_its_neighbours_percent": 28, "can_hold_electrons": 1}, {"spin": "minority", "range_at_its_few_k_points_eV": [1.07, 1.55], "on_the_dopant_percent": 8, "on_its_neighbours_percent": 49, "can_hold_electrons": 1}], "energies_looked_at_eV": [-1.0, 5.9], "notes": ["Its k-mesh is too coarse to give a wide band's mean level or filling, and may part one such band into several entries."]}, "r²SCAN, a meta-GGA": {"k_mesh": "6×6×6, shifted off Γ", "spin": "It was started with a moment, and the array's moments are all parallel. An edge's level is the two spins' mean.", "outcome": "The dopant mixes so strongly with the host's valence band that its holes are neither clearly free nor clearly bound, so they are given no number, Fermi level or mass.", "moment_bohr_magnetons": {"cell": 0.9, "in_the_dopant's_sphere": 0.03, "in_its_neighbours'": 0.37}, "undoped_gap_eV": 1.72, "conduction_edge": {"shift_eV": 0.147, "weight_kept_percent": 99, "on_the_dopant_percent": 0.6, "split_in_the_minority_spin_between": [{"shift_eV": 0.096, "weight_percent": 33}, {"shift_eV": 0.179, "weight_percent": 66}], "minority_spin_over_majority_eV": 0.008}, "valence_edge": {"note": "It isn't well defined, since the dopant spreads its weight over levels that lie well apart.", "split_in_the_minority_spin_between": [{"shift_eV": -0.527, "weight_percent": 7}, {"shift_eV": -0.195, "weight_percent": 22}, {"shift_eV": 0.17, "weight_percent": 59}, {"shift_eV": 0.963, "weight_percent": 10}]}, "valence_band_at_the_level_that_one_hole_for_each_dopant_would_reach": {"slope_over_the_undoped_band's": 0.95, "at_each_pair_of_k_points": [0.97, 0.95, 0.95], "with_only_the_seven_nearest_put_down_to_the_array": 0.91, "with_the_array's_own_slowing": 0.86, "weight_kept_percent": 80, "on_the_dopant_percent": 4.5, "mostly_in_its_shell": "p", "on_the_replaced_atom_when_undoped_percent": 0.8}, "impurity_bands_in_the_gap": [{"spin": "minority", "mean_eV": 0.78, "range_eV": [0.49, 0.96], "filled_percent": 0, "on_the_dopant_percent": 7, "on_its_neighbours_percent": 47, "can_hold_electrons": 1}], "energies_looked_at_eV": [-1.2, 5.4]}, "TASK, a meta-GGA made for band gaps": {"k_mesh": "6×6×6, shifted off Γ", "spin": "It was started with a moment, and the array's moments are all parallel. An edge's level is the two spins' mean.", "outcome": "The dopant mixes so strongly with the host's valence band that its holes are neither clearly free nor clearly bound, so they are given no number, Fermi level or mass.", "moment_bohr_magnetons": {"cell": 0.96, "in_the_dopant's_sphere": 0.03, "in_its_neighbours'": 0.4}, "undoped_gap_eV": 1.99, "conduction_edge": {"shift_eV": 0.155, "weight_kept_percent": 99, "on_the_dopant_percent": 0.6, "split_in_the_minority_spin_between": [{"shift_eV": 0.096, "weight_percent": 33}, {"shift_eV": 0.189, "weight_percent": 66}], "minority_spin_over_majority_eV": 0.006}, "valence_edge": {"note": "It isn't well defined, since the dopant spreads its weight over levels that lie well apart.", "split_in_the_minority_spin_between": [{"shift_eV": -0.552, "weight_percent": 7}, {"shift_eV": -0.222, "weight_percent": 21}, {"shift_eV": 0.193, "weight_percent": 59}, {"shift_eV": 0.867, "weight_percent": 12}]}, "valence_band_at_the_level_that_one_hole_for_each_dopant_would_reach": {"slope_over_the_undoped_band's": 0.95, "at_each_pair_of_k_points": [0.96, 0.95, 0.95], "with_only_the_seven_nearest_put_down_to_the_array": 0.91, "with_the_array's_own_slowing": 0.87, "weight_kept_percent": 80, "on_the_dopant_percent": 4.1, "mostly_in_its_shell": "p", "on_the_replaced_atom_when_undoped_percent": 0.8}, "impurity_bands_in_the_gap": [{"spin": "minority", "mean_eV": 0.67, "range_eV": [0.37, 0.87], "filled_percent": 0, "on_the_dopant_percent": 5, "on_its_neighbours_percent": 47, "can_hold_electrons": 1}], "energies_looked_at_eV": [-1.0, 5.6]}, "LAK, a meta-GGA made for gaps and bonding": {"k_mesh": "6×6×6, shifted off Γ", "spin": "It was started with a moment, and the array's moments are all parallel. An edge's level is the two spins' mean.", "outcome": "Each dopant gives 1 free hole to the host's valence band, or 1.5×10²¹ cm⁻³.", "moment_bohr_magnetons": {"cell": 0.86, "in_the_dopant's_sphere": 0.03, "in_its_neighbours'": 0.37}, "undoped_gap_eV": 2.134, "gap_change_eV": 0.033, "conduction_edge": {"shift_eV": 0.145, "weight_kept_percent": 99, "on_the_dopant_percent": 0.7, "split_in_the_minority_spin_between": [{"shift_eV": 0.086, "weight_percent": 33}, {"shift_eV": 0.177, "weight_percent": 66}], "minority_spin_over_majority_eV": 0.004}, "valence_edge": {"shift_eV": 0.112, "weight_kept_percent": 82, "on_the_dopant_percent": 3.0, "split_in_the_minority_spin_between": [{"shift_eV": -0.531, "weight_percent": 7}, {"shift_eV": -0.184, "weight_percent": 23}, {"shift_eV": 0.176, "weight_percent": 59}, {"shift_eV": 1.061, "weight_percent": 10}], "minority_spin_over_majority_eV": -0.075}, "free_holes": {"with_the_dopant": {"fermi_level_below_the_valence_edge_eV": 0.08, "fermi_level_below_the_conduction_edge_eV": 2.247, "optical_mass_in_electron_masses": 0.738, "unscreened_plasma_energy_eV": 1.68}, "undoped_in_a_uniform_background": {"gap_change_eV": 0.041, "fermi_level_below_the_valence_edge_eV": 0.162, "optical_mass_in_electron_masses": 0.705, "unscreened_plasma_energy_eV": 1.72}, "undoped_with_rigid_bands": {"fermi_level_below_the_valence_edge_eV": 0.163, "optical_mass_in_electron_masses": 0.702, "unscreened_plasma_energy_eV": 1.72, "states_at_the_fermi_level_per_eV_cm3": 1.3e+22}}, "band_at_the_fermi_surface": {"slope_over_the_undoped_band's": 0.95, "at_each_pair_of_k_points": [0.96, 0.94, 0.94], "with_only_the_seven_nearest_put_down_to_the_array": 0.9, "with_the_array's_own_slowing": 0.85, "weight_kept_percent": 79, "on_the_dopant_percent": 4.8, "mostly_in_its_shell": "p", "on_the_replaced_atom_when_undoped_percent": 0.9}, "impurity_bands_in_the_gap": [{"spin": "minority", "mean_eV": 0.77, "range_eV": [0.52, 0.95], "filled_percent": 0, "on_the_dopant_percent": 7, "on_its_neighbours_percent": 49, "can_hold_electrons": 1}], "energies_looked_at_eV": [-1.1, 5.7], "notes": ["At some of the sampled k-points the unfolded band isn't well defined, and the values rest on the others."]}}, "run_times": ["PBEsol relaxation of a doped cell in VASP, 6 runs (64 atoms): 130 to 237 s each on 8 vCPUs (AMD EPYC).", "r²SCAN relaxation of a doped cell in VASP, 2 runs (64 atoms): 353 to 910 s each on 16 vCPUs (AMD EPYC).", "r²SCAN relaxation of a doped cell in VASP (64 atoms): 1,600 s on 32 vCPUs (Intel Xeon).", "r²SCAN stress of the doped cell in VASP (64 atoms): 815 s on 32 vCPUs (Intel Xeon).", "r²SCAN stress of the undoped cell in VASP (64 atoms): 583 s on 8 vCPUs (AMD EPYC).", "r²SCAN bands of the doped cell in VASP (64 atoms): 902 s on 32 vCPUs (AMD EPYC).", "r²SCAN bands of the undoped cell in VASP (64 atoms): 522 s on 16 vCPUs (AMD EPYC).", "r²SCAN bands of the undoped cell with carriers in a uniform background in VASP (64 atoms): 533 s on 16 vCPUs (AMD EPYC).", "TASK bands of the doped cell in VASP (64 atoms): 773 s on 32 vCPUs (Intel Xeon).", "TASK bands of the undoped cell in VASP (64 atoms): 516 s on 16 vCPUs (AMD EPYC).", "TASK bands of the undoped cell with carriers in a uniform background in VASP (64 atoms): 526 s on 16 vCPUs (AMD EPYC).", "LAK bands of the doped cell in VASP (64 atoms): 596 s on 32 vCPUs (Intel Xeon).", "LAK bands of the undoped cell in VASP (64 atoms): 555 s on 16 vCPUs (AMD EPYC).", "LAK bands of the undoped cell with carriers in a uniform background in VASP (64 atoms): 528 s on 16 vCPUs (AMD EPYC).", "HSE06 bands of the doped cell in VASP (64 atoms): 3,041 s on 32 vCPUs (AMD EPYC).", "HSE06 bands of the undoped cell in VASP (64 atoms): 884 s on 32 vCPUs (AMD EPYC).", "HSE06 bands of the undoped cell with carriers in a uniform background in VASP (64 atoms): 770 s on 32 vCPUs (AMD EPYC)."]}